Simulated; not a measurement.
{"formula": "Rb2CdSnSe4", "space_group": "I-42m", "property": "effective masses", "method": {"name": "r²SCAN+rVV10 without spin–orbit coupling or phonons, as the bare bands' conductivity masses, averaged over each edge's carriers at 300 K", "program": "The DFT code and BoltzTraP2 26.3.1", "known_error": "In our tests against HSE06 with spin–orbit coupling, r²SCAN's mean masses were 8% off for the electrons of 12 semiconductors and 13% off for the holes of nine, which were mostly too light."}, "notes": ["A carrier's mass is the harmonic mean over directions.", "The distance to the next band is the least at one k-point, among the states within 0.1 eV of the edge.", "Spin–orbit coupling on its heavy atoms can change the masses markedly.", "Spin–orbit coupling splits a degenerate valence top, and can make the holes' density-of-states mass lighter.", "The remaining notes are on the crystal's structure and ground state.", "The gap in r²SCAN+rVV10 is typically 20 to 30% too narrow, by our tests.", "With spin–orbit coupling a gap in r²SCAN+rVV10 is usually too narrow, so it needn't be nearer the real one than the gap without."], "structure": {"cell": {"a": 8.259, "c": 7.007}, "sites": [["Rb", "4c", 0, 0.5, 0], ["Cd", "2a", 0, 0, 0], ["Sn", "2b", 0, 0, 0.5], ["Se", "8i", 0.1676, 0.1676, 0.2659]], "relaxed_in": "r²SCAN+rVV10", "starting_structure": "a calculated one, made by putting other elements into a structure from the Materials Project or the Crystallography Open Database and relaxing it with the learned potential PET-OMat"}, "values": {"electron_mass_mₑ": 0.33, "electron_masses_by_direction_mₑ": {"in the ab plane": 0.42, "along c": 0.23}, "electron_density_of_states_mass_mₑ": 0.33, "effective_density_of_conduction_states_at_300_K_per_cm3": 4.7e+18, "conduction_bottom_at": "Γ", "distance_to_the_next_conduction_band_eV": 1.55, "hole_mass_mₑ": 1.2, "hole_masses_by_direction_mₑ": {"in the ab plane": 1.2, "along c": 1.4}, "hole_density_of_states_mass_mₑ": 2.8, "effective_density_of_valence_states_at_300_K_per_cm3": 1.1e+20, "valence_top_at": "Γ", "distance_to_the_next_valence_band_eV": 0.0}, "ground_state": {"method": "r²SCAN+rVV10", "program": "dft", "energy_above_hull_meV_per_atom": 0, "magnetic_order": "none"}, "notes_on_the_results": {"notes": ["Two bands meet at the valence top, to within 5 meV."]}, "run_times": {"this_property": ["r²SCAN+rVV10 single point with band energies, 2 runs (8 atoms, 45 k-points): 17 s (bands at 30 k-points) and 43 s (bands at 56 k-points) on 4 vCPUs (Intel Xeon).", "r²SCAN+rVV10 single point with band energies, 4 runs (8 atoms, 45 k-points): from 11 s (bands at 320 k-points) to 30 s (bands at 144 k-points) on 16 vCPUs, summing to 98 s.", "BoltzTraP2, band interpolation and Boltzmann transport (8 atoms, 4 bands, 415 irreducible k-points): 10 s on 4 vCPUs (AMD EPYC).", "Together these used 31 vCPU-minutes."]}}